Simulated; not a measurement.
{"formula": "B4C", "space_group": "R-3m", "property": "an error bar on a formation energy", "method": {"name": "BEEF-vdW's ensemble, starting from the crystal as relaxed in r²SCAN", "program": "VASP 6.6.1", "settings": {"compare": "elements"}, "run_in": "BEEF-vdW", "as_run": ["Energies in BEEF-vdW, by VASP. Each spread is one standard deviation over its ensemble of functionals, with the structures and densities held.", "The crystal was relaxed again in BEEF-vdW, and its volume grew by 0.8%."], "by_quantity": ["formation energy: BEEF-vdW, with its ensemble's spread"], "in_general": "The crystal, its elements and competing phases are relaxed in BEEF-vdW, a trained functional with an ensemble of variants (Wellendorff et al., 2012). Of our 124 nonmagnetic compounds, 65% had a measured enthalpy within one spread. BEEF-vdW's formation enthalpies were 0.18 eV per atom too shallow for insulators, 0.12 for carbides, nitrides and borides, and about right for intermetallics. The spread misses errors that all variants share, as in NiO. VASP gives the energies, their parts, forces and stresses, and ASE makes the ensemble's members from the parts. Our own scripts step the structures to their minima, take differences between phases, and work out the members' spread and shares.", "caveats": ["This is the ideal B₁₂(CCC) structure that was first published. Real boron carbide has mostly B₁₁C icosahedra and C–B–C chains, and a model of that is calculated apart."]}, "notes": ["Energies in BEEF-vdW, by VASP. Each spread is one standard deviation over its ensemble of functionals, with the structures and densities held.", "It wasn't set against any competing phase."], "structure": {"cell": {"a": 5.632, "c": 12.076}, "sites": [["B", "18h", 0.1079, 0.8921, 0.3861], ["B", "18h", 0.166, 0.834, 0.1404], ["C", "3a", 0, 0, 0], ["C", "6c", 0, 0, 0.1098]], "relaxed_in": "r²SCAN", "starting_structure": "a calculated one from the Materials Project"}, "values": {"formation_energy_in_BEEF-vdW_in_eV_per_atom": -0.037, "spread_of_the_formation_energy_over_BEEF-vdW's_ensemble_in_eV_per_atom": 0.027}, "notes_on_the_results": {"notes": ["The crystal was relaxed again in BEEF-vdW, and its volume grew by 0.8%.", "Formation energy: −0.037 eV per atom, with a spread of 0.027, from α-rhombohedral B (space group R-3m) and graphite (space group P6_3/mmc)."], "on_the_method": {"uncertainty_of_the_calculation": {"formation energy": "0.03 eV per atom"}}}, "run_times": {"this_calculation": ["VASP, BEEF-vdW single point, 2 runs (15 atoms): 16 s (50 k-points, light settings) and 36 s (243 k-points) on 32 vCPUs (AMD EPYC).", "The learned potential PET-OMat, finite-difference Hessian to precondition DFT's relaxation (15 atoms): 13 s on 4 vCPUs (AMD EPYC).", "VASP, BEEF-vdW relaxation (15 atoms, 50 k-points, 3 steps): 49 s on 32 vCPUs (AMD EPYC).", "VASP, BEEF-vdW single point with its error ensemble (15 atoms, 243 k-points): 51 s on 32 vCPUs (AMD EPYC).", "VASP, BEEF-vdW single point with its error ensemble, 2 runs: 32 s (4 atoms, 3,872 k-points) and 36 s (12 atoms, 6×6×6 k-mesh) on 16 vCPUs (AMD EPYC).", "Together these used 1.7 vCPU-hours."]}}